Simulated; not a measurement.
{"property": "segregation of a dopant, solute or vacancy to a planar fault", "host": "Ir", "host_structure": "fcc", "fault": "intrinsic stacking fault on (1 1 1)", "guest": "Si on a site of Ir", "series": ["Guests on sites of Ir at the intrinsic stacking fault on (1 1 1) in fcc Ir"], "definition": "A segregation energy is that of the cell with the guest at a site, less that with it at the reference, 12.2 Å from the fault's middle. A negative one means that the fault binds the guest.", "method": "r²SCAN, with plane waves and PAW, in a fixed periodic cell of 132 sites, in which the faults lie 24 Å apart and the guest 9.4 Å from its images. The learned potential PET-MAD, which knows no charge, relaxed 15 starts, with the guest or its neighbours pushed off each site. r²SCAN relaxed every atom, from each ideal site, keeping each start's symmetry. The plane waves faded out smoothly about a cutoff of 570 eV, with Gaussian smearing of 0.2 eV, and energies are taken to zero width. It was relaxed on 4×4×1 k-points, and its energy is on 7×7×2. The DFT code's search for lower electronic states ran on each final structure, on the coarser mesh, and included magnetic ones. PBEsol and RPBE repeated the main sites as single points on r²SCAN's structures, at 330 and 330 eV. The structures were scaled by 0.996 for PBEsol and 1.011 for RPBE, which brings the pure host to that functional's own volume. There is no spin–orbit coupling, and no vibration or temperature. Neighbours are listed out to 3.32 Å, or to 1.22 times the nearest one's distance if that is more.", "known_errors": "No segregation energy has been checked directly. The changes that they imply in an intrinsic fault's energy missed their check against four measured alloys of Cu and Ag, with 5 to 10% of solute: all fell, as measured, but the median error was 75% (8 mJ/m²), and the three of Cu fell too far. Wider or longer cells, or denser k-meshes, moved the energies of ten substitutional solutes in nonmagnetic elemental metals by 0.005 eV (5%) on average, and at most by 0.02. Larger cells weren't tried in compounds. A search with three times the starts and no symmetry changed one of 13 cases drawn at random, none of them an interstitial, by over 0.01 eV. That was Ni in TiN, by 0.06, which can leave its site in several directions. A metal's expansion is an estimate, corrected by the finer mesh's stress and a guessed stiffness, and can differ by 0.05 Å from its relaxed structure's.", "segregation_energy_on_the_site_nearest_the_fault's_middle_eV": {"r2SCAN": -0.261, "PBEsol": -0.25, "RPBE": -0.233}, "agreement": "The methods agree on the sign. They span 0.028, or 11% of their mean size.", "sites": [{"height_ang": -1.12, "segregation_energy_eV": {"r2SCAN": -0.261, "PBEsol": -0.25, "RPBE": -0.233}, "r2SCAN": {"without_the_guest": {"stacking": "hexagonal", "neighbours_ang": "9 Ir at 2.718, 3 Ir at 2.741", "bader_charge_e": -0.02}, "neighbours_ang": "3 Ir at 2.662, 6 Ir at 2.698, 3 Ir at 2.727", "move_off_the_site_ang": 0.05, "bader_charge_e": 1.01, "segregation_on_the_coarser_mesh_eV": -0.263}}, {"height_ang": -3.34, "segregation_energy_eV": {"r2SCAN": -0.139, "PBEsol": -0.115, "RPBE": -0.113}, "r2SCAN": {"without_the_guest": {"stacking": "cubic", "neighbours_ang": "6 Ir at 2.715, 6 Ir at 2.719", "bader_charge_e": 0.02}, "neighbours_ang": "3 Ir at 2.659, 6 Ir at 2.688, 3 Ir at 2.722", "move_off_the_site_ang": 0.03, "bader_charge_e": 1.05, "segregation_on_the_coarser_mesh_eV": -0.095}}, {"height_ang": -5.55, "segregation_energy_eV": {"r2SCAN": 0.022}, "r2SCAN": {"without_the_guest": {"stacking": "cubic", "neighbours_ang": "3 Ir at 2.713, 9 Ir at 2.720", "bader_charge_e": 0.0}, "neighbours_ang": "6 Ir at 2.692, 6 Ir at 2.698", "move_off_the_site_ang": 0.01, "bader_charge_e": 1.0, "segregation_on_the_coarser_mesh_eV": 0.073}}, {"height_ang": -10.0, "segregation_energy_eV": {"r2SCAN": -0.01}, "r2SCAN": {"without_the_guest": {"stacking": "cubic", "neighbours_ang": "12 Ir at 2.719", "bader_charge_e": 0.0}, "neighbours_ang": "6 Ir at 2.691, 6 Ir at 2.700", "move_off_the_site_ang": 0.0, "bader_charge_e": 1.0, "segregation_on_the_coarser_mesh_eV": 0.002}}, {"height_ang": -12.22, "role": "the reference", "stands_at_eV": 0.0, "r2SCAN": {"without_the_guest": {"stacking": "cubic", "neighbours_ang": "12 Ir at 2.719", "bader_charge_e": 0.0}, "neighbours_ang": "6 Ir at 2.690, 6 Ir at 2.699", "move_off_the_site_ang": 0.0, "bader_charge_e": 1.0}}], "change_in_the_fault's_energy_for_each_percent_of_those_sites_mJ_per_m2": {"about": "It's an estimate for dilute guests spread at random, with no segregation. One part sums the energies on the 6 atomic planes of Ir nearest the fault, and is uncertain by about 1.5, from the reference alone. The other is from the clean fault's energies in the DFT code under biaxial strains of ±2%, as each per cent changes the lattice by −0.041%, taken as alike along all axes.", "r2SCAN": -18.2, "its_parts": {"from_the_sites": -18.9, "from_the_lattice": 0.7}}, "relaxation_volume_at_the_reference_from_the_cell's_pressure_r2SCAN_ang3": -1.8, "clean_fault_r2SCAN": {"energy_mJ_per_m2": 437, "expansion_along_the_normal_ang": 0.01, "volume_for_each_site_ang3": 14.22}, "perfect_crystal_r2SCAN": {"space_group": "Fm-3m (225)", "unstrained_cell_to_which_the_indices_refer": {"a_ang": 3.845, "b_ang": 3.845, "c_ang": 3.845, "alpha": 90.0, "beta": 90.0, "gamma": 90.0}, "bulk_modulus_at_fixed_shape_and_sites_GPa": 377}, "structures_r2SCAN": {"about": "The atoms are those nearest the guest, in Å from it, with z along the fault's normal.", "cell_ang": [[8.157, -4.709, 0.0], [0.0, 9.419, 0.0], [0.0, 0.0, 24.431]], "at_a_height_of_-1.12_ang": ["Si 0.000 0.000 0.000", "Ir 1.358 0.784 2.151", "Ir 0.000 -1.568 2.151", "Ir -1.358 0.784 2.151", "Ir 1.340 2.342 -0.053", "Ir 2.698 -0.010 -0.053", "Ir -1.358 -2.331 -0.053", "Ir 1.358 -2.331 -0.053", "Ir -2.698 -0.010 -0.053", "Ir -1.340 2.342 -0.053", "Ir 1.346 0.777 -2.240", "Ir 0.000 -1.554 -2.240", "Ir -1.346 0.777 -2.240", "Ir -2.720 -1.570 2.194", "Ir 2.720 -1.570 2.194", "Ir 0.000 3.141 2.194", "Ir -2.714 -1.567 -2.263", "Ir 2.714 -1.567 -2.263", "Ir 0.000 3.133 -2.263", "Ir 0.000 0.000 4.389", "Ir 2.718 3.136 2.191", "Ir 4.075 0.786 2.191", "Ir -1.357 -3.922 2.191", "Ir 1.357 -3.922 2.191", "Ir -4.075 0.786 2.191", "Ir -2.718 3.136 2.191", "Ir 4.078 2.354 -0.051", "Ir 0.000 -4.709 -0.051", "Ir -4.078 2.354 -0.051", "Ir 2.722 3.136 -2.260"], "at_the_reference": ["Si 0.000 0.000 0.000", "Ir 1.345 2.330 0.000", "Ir 2.690 0.000 0.000", "Ir -1.345 -2.330 0.000", "Ir 1.345 -2.330 0.000", "Ir -2.690 0.000 0.000", "Ir -1.345 2.330 0.000", "Ir 1.348 0.778 -2.205", "Ir -1.348 -0.778 2.205", "Ir 1.348 -0.778 2.205", "Ir 0.000 -1.557 -2.205", "Ir 0.000 1.557 2.205", "Ir -1.348 0.778 -2.205", "Ir 2.717 1.569 2.214", "Ir -2.717 -1.569 -2.214", "Ir 0.000 -3.137 2.214", "Ir 2.717 -1.569 -2.214", "Ir -2.717 1.569 2.214", "Ir 0.000 3.137 -2.214", "Ir 1.357 0.784 4.437", "Ir -1.357 -0.784 -4.437", "Ir 0.000 -1.567 4.437", "Ir 1.357 -0.784 -4.437", "Ir -1.357 0.784 4.437", "Ir 0.000 1.567 -4.437", "Ir 4.078 2.355 0.000", "Ir 0.000 4.709 0.000", "Ir 2.723 -3.137 2.216", "Ir 1.355 -3.927 -2.216", "Ir 4.078 -2.355 0.000"]}, "run_times": ["r²SCAN relaxation of the perfect crystal, in the DFT code (1 atoms): 14 s on 8 vCPUs (AMD EPYC).", "r²SCAN relaxation of a fault, with single points of it and of the perfect crystal, in the DFT code, in which at least one calculation stopped for want of memory (11 atoms): 489 s on 16 vCPUs (AMD EPYC).", "a search of a guest's sites and forms on the learned potential PET-MAD (132 atoms): 80 s on 16 vCPUs (AMD EPYC).", "r²SCAN runs of the wide cell without a guest, in the DFT code, 2 runs (132 atoms): 170 to 470 s each on 16 vCPUs (AMD EPYC).", "r²SCAN relaxation and single point of a guest at one site, in the DFT code, 5 runs (132 atoms): 1,718 to 4,231 s each on 16 vCPUs (AMD EPYC, Intel Xeon).", "PBEsol search for the perfect crystal's volume, in the DFT code (1 atoms): 5 s on 8 vCPUs (AMD EPYC).", "PBEsol single points on r²SCAN's structures, in the DFT code, 3 runs (132 atoms): 310 to 882 s each on 16 vCPUs (AMD EPYC).", "RPBE search for the perfect crystal's volume, in the DFT code (1 atoms): 4 s on 8 vCPUs (AMD EPYC).", "RPBE single points on r²SCAN's structures, in the DFT code, 3 runs (132 atoms): 376 to 748 s each on 16 vCPUs (AMD EPYC)."]}